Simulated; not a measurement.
{"formula": "K3Pr2HoSe6", "space_group": "C2/m", "property": "refractive index and optical absorption", "method": {"name": "r²SCAN+rVV10 by independent particles, moved to HSE06's gap, without excitons, local fields, phonons or spin–orbit coupling", "program": "our DFT code", "known_error": "We have no test with 4f electrons held in the core, and in our tests on 54 other crystals with direct gaps over 1.2 eV, it missed the refractive index measured below the gap by 3% on average."}, "notes": ["The 4f electrons of Pr and Ho are held in the core, so every transition from or to them is missing, and the real crystal can absorb light below these onsets.", "The onsets share the error of HSE06's gap. In our tests on six semiconductors with 4f electrons in the core, HSE06's gap was narrower than the measured one, mostly an edge of absorption, by 0.35 eV on average and by up to 0.6.", "Coordinates of k are in the reciprocal axes of the conventional cell.", "The remaining notes are on the crystal's structure and ground state.", "Pr and Ho are calculated as trivalent, with their 4f electrons held in the core, so those moments and levels are left out. Their PAW files are pslibrary's, regenerated with an added f projector that was set by agreement with VASP.", "The gap in r²SCAN+rVV10 is usually too narrow, but the 4f levels that are left out, above all Pr's and Tb's, can really lie inside a wide gap, and make the real one narrower still."], "structure": {"cell": {"a": 7.416, "b": 12.846, "c": 7.961, "beta": 108.11}, "sites": [["K", "2a", 0, 0, 0], ["K", "4g", 0, 0.3312, 0], ["Pr", "4h", 0, 0.1664, 0.5], ["Ho", "2d", 0, 0.5, 0.5], ["Se", "4i", 0.2491, 0, 0.713], ["Se", "8j", 0.2318, 0.3389, 0.7125]], "relaxed_in": "r²SCAN+rVV10", "starting_structure": "a calculated one from the Alexandria database"}, "values": {"refractive_index_at_long_wavelengths": 2.29, "electronic_permittivity": 5.24, "refractive_index_at_589_nm": 2.45, "refractive_index_at_589_nm_by_polarisation": {"perpendicular to the ab plane": 2.32, "along b": 2.51, "along a": 2.51}, "birefringence_at_long_wavelengths": 0.138, "birefringence_at_589_nm": 0.192, "abbe_number": 10, "onset_of_direct_absorption_at_1_per_μm_eV": 3.28, "onset_above_band_gap_eV": 0.63, "onset_of_direct_absorption_at_10_per_μm_eV": 3.41, "direct_absorption_at_589_nm_per_μm": 0, "efficiency_of_an_ideal_solar_cell_0.5_μm_thick_by_direct_absorption_percent": 2.0}, "ground_state": {"method": "r²SCAN+rVV10", "program": "our DFT code", "energy_above_hull_meV_per_atom": 5, "magnetic_order_without_4f_moments": "none"}, "notes_on_the_results": {"notes": ["Every transition is moved up by 0.51 eV, which makes the least direct gap 3.09 eV, as in HSE06. The band gap in HSE06 is 2.65 eV, and without phonons nothing is absorbed between the two.", "The transition across r²SCAN+rVV10's least direct gap, at the zone-boundary point k = (0.5, 0.5, −0.5), is forbidden or nearly so: its Kane energy 2|p|²/m is under 0.01 eV. The first transition at that point whose mean Kane energy is 1 eV or more lies 0.21 eV higher.", "Some polarisation reaches 1 per μm at 3.27 eV, and at 3.36 eV all of them do, a spread of 0.09 eV. The first polarisation lies at 8° from a and the last perpendicular to the ab plane, 79° apart.", "Up to 10 eV, the mean ε₂, smoothed by 0.1 eV, has peaks of 8.5 at 3.9 eV, 8.4 at 6.7 eV and 8.0 at 7.4 eV.", "Sunlight (AM1.5G) offers 4.5 mA/cm² above the band gap of 2.65 eV, of which a film 500 nm thick on a mirror, with no reflection at its front, absorbs 0.9 by direct transitions. With only the radiative loss of a perfect absorber with that gap, a film's efficiency would be 2.0%. With so indirect a gap a real film also absorbs with a phonon's help, as silicon does, and could be far more efficient."]}, "run_times": {"this_property": ["Our DFT code, HSE06 single point with band energies (12 atoms, 3×3×3 k-mesh, bands at 5 k-points): 2.5 min on 16 vCPUs (Intel Xeon).", "Our DFT code, r²SCAN+rVV10 single point with independent-particle optics (12 atoms, 48 k-points, 157 bands, k·p interpolation between the k-points): 45 s on 4 vCPUs (AMD EPYC).", "Our DFT code, r²SCAN+rVV10 single point with independent-particle optics (12 atoms, 48 k-points, 1 k-point for the optics, 42 empty bands): 22 s on 4 vCPUs (AMD EPYC).", "Together these used 45 vCPU-minutes."]}}